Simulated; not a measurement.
{"formula": "NiNb2O6", "space_group": "P4_2/mnm", "property": "band gap and magnetic moments under pressure", "method": {"name": "r²SCAN+U (U = 2.4 eV on Ni), from cells of slightly less and more volume with the shape and atoms relaxed, at 0 K", "program": "dft", "known_error": "In our tests of r²SCAN on nine mostly stiff crystals without moments, the gap's dE/d ln V was on average 1.0 eV from the measured one and its dE/dP 7 meV per GPa, though a soft crystal's error per GPa can be many times that, and those tests say nothing of a magnet's slopes."}, "notes": ["The remaining notes are on the crystal's structure and ground state.", "In our tests on oxides of divalent Mn or Ni, the gap in r²SCAN with a U was mostly too narrow, by up to 1.8 eV.", "r²SCAN+U can choose the wrong magnetic order, or give one to a crystal that really has none."], "caution": "Some of these results are doubtful; see the notes after them.", "values": {"gap_slope_with_pressure_meV_per_GPa": 16.1, "gap_slope_with_log_volume_eV": -3.18, "least_direct_gap_slope_with_log_volume_eV": -4.18, "log_moment_slope_with_log_volume": 0.09, "hydrostatic_bulk_modulus_GPa": 197}, "structure": {"cell": {"a": 4.733, "c": 9.098}, "sites": [["Ni", "2a", 0, 0, 0], ["Nb", "4e", 0, 0, 0.3315], ["O", "4f", 0.3097, 0.3097, 0], ["O", "8j", 0.2976, 0.2976, 0.3262]], "relaxed_in": "r²SCAN+U (U = 2.4 eV on Ni)", "starting_structure": "a calculated one from the Materials Project"}, "ground_state": {"method": "r²SCAN+U", "program": "dft", "energy_above_hull_meV_per_atom": 30, "band_gap_eV": 2.63, "magnetic_order": "antiferromagnetic"}, "notes_on_the_results": {"notes": ["With 2% less and more volume (steps of 0.02 in ln V), and the shape and atoms relaxed, in the same magnetic order, the pressure changes by +4.14 and −3.75 GPa, which is a bulk modulus of 197 GPa. Each 1% of volume changes a by 0.41% and c by 0.19%.", "The r²SCAN+U gap changes by +65 meV when squeezed and by −62 meV when stretched, so dE/d ln V is −3.18 eV and dE/dP is 16.1 meV per GPa.", "The least direct gap changes by +86 meV when squeezed and by −82 meV when stretched, so its dE/d ln V is −4.18 eV and its dE/dP is 21.2 meV per GPa.", "The integral of the spin density's size, which is 0.22 μB per atom, changes by −0.19% when squeezed and by +0.17% when stretched, so d ln m/d ln V is 0.09.", "A small strain leads to a lower energy, so the structure may be unstable, and these results are for it with its symmetry kept.", "The remaining notes are on the crystal's structure and ground state.", "The crystal lies 30 meV per atom above another structure of this formula, a measured one (COD 2002316) in space group Pbcn."]}, "run_times": {"this_property": ["r²SCAN+U relaxation in a fixed cell, 6 runs (36 atoms, 90 k-points, spin-polarised): from 1.7 min (3 steps) to 3.0 min (5 steps) on 16 vCPUs (AMD EPYC), summing to 14 min.", "r²SCAN+U single point with band energies, 3 runs (36 atoms, 90 k-points, bands at 53 k-points, spin-polarised): 63 to 69 s each on 16 vCPUs (AMD EPYC), summing to 3.3 min.", "Together these used 4.6 vCPU-hours."]}}